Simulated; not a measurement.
{"formula": "CrTa2O6", "space_group": "P4_2/mnm", "property": "relaxed structure and formation energy", "method": {"name": "r²SCAN", "program": "dft", "known_error": "On oxides and halides in our tests, it missed measured formation enthalpies by 0.07 eV per atom and volumes by 1% on average. Its competing phases and elements may have used any of our builds. Put on one zero, their energies agreed within 0.13 meV per atom in nine of ten, but about one magnetic run in fifty ended in another state."}, "notes": ["A learned potential took the relaxation's first steps, and DFT finished it. No distortion of lower symmetry was looked for, except any that an order of spins or orbitals brings, so the crystal may be unstable against one.", "The values with spin–orbit coupling rest on a further run, with no atom moved and the spins started along c. All the others leave it out.", "The hull is built from a list of measured and predicted phases of these elements, in the same method. Most of those were relaxed by a learned potential and then loosely by DFT, which in a few left the potential's cell as it was.", "In our tests the cohesive energies of 22 transition metals missed by 0.4 eV per atom on average, and a compound carries its elements' errors in proportion.", "A label such as O1 counts that element's sites, in the structure's order.", "Its gap is called direct or indirect in the zone of the magnetic cell, which is twice as large as the crystal's primitive cell and folds its bands.", "r²SCAN can choose the wrong magnetic order, or give one to a crystal that really has none.", "r²SCAN puts the magnetic metals Cr, Fe and Co too low in energy beside many of their compounds, so this crystal's energy above the hull may be too high."], "caution": "Some of these results are doubtful; see the notes after them.", "structure": {"cell": {"a": 4.711, "c": 9.044}, "sites": [["Cr", "2a", 0, 0, 0], ["Ta", "4e", 0, 0, 0.3376], ["O", "4f", 0.2964, 0.2964, 0], ["O", "8j", 0.3003, 0.3003, 0.3331]], "relaxed_in": "r²SCAN", "before_relaxation": {"source": "a calculated one from the Materials Project", "space_group": "P2_1/c", "cell": {"a": 4.818, "b": 4.83, "c": 10.447, "beta": 116.05}, "sites": [["Cr", "2a", 0, 0, 0], ["Ta", "4e", 0.3302, 0.0124, 0.332], ["O", "4e", 0.0263, 0.1889, 0.8235], ["O", "4e", 0.313, 0.6861, 0.9993], ["O", "4e", 0.3989, 0.2272, 0.1884]]}}, "values": {"formation_energy_eV_per_atom": -2.846, "energy_above_hull_meV_per_atom": 16, "cohesive_energy_eV_per_atom": 6.9, "band_gap_eV": 0.26, "gap_is_direct": false, "least_direct_gap_eV": 0.46, "density_g_per_cm3": 8.44, "volume_Å3_per_atom": 11.15, "magnetic_order": "antiferromagnetic", "kind_of_order_is_decided_in_this_method": true, "net_moment_μB_per_formula_unit": 0.0, "formation_energy_with_spin_orbit_eV_per_atom": -2.843, "band_gap_with_spin_orbit_eV": 0.26, "dimensions_of_bonding": 3, "is_polar": false, "nearest_neighbours_Å": {"Cr–O": 1.97, "Ta–O": 2.0}, "neighbours": {"Cr": "6 O (2 at 1.97 and 4 at 2.01 Å) [CrO₆ octahedron, angles 83 to 97°]", "Ta": "6 O (4 at 2.00 and 2 at 2.04 Å) [TaO₆ octahedron, angles 82 to 97°]", "O1": "1 Cr at 1.97 Å and 2 Ta at 2.00 Å", "O2": "2 Ta at 2.00 and 2.04 Å and 1 Cr at 2.01 Å"}, "shortest_distances_of_other_pairs_Å": {"Ta–Ta": 2.94, "Cr–Ta": 3.05}, "lowest_mixture_of_other_formulas": [{"formula": "Ta2O5", "space_group": "C2/c", "share_of_atoms": 0.518, "formation_energy_eV_per_atom": -3.09, "structure_is_by_analogy": true}, {"formula": "CrTaO4", "space_group": "I4_1md", "share_of_atoms": 0.444, "formation_energy_eV_per_atom": -2.834, "structure_is_from": "the Materials Project"}, {"formula": "Cr", "share_of_atoms": 0.037}], "energy_above_that_mixture_meV_per_atom": 16}, "measured": ["Measured: volume 11.64 Å³/atom (diffraction)."], "notes_on_the_results": {"notes": ["The crystal's relaxation began in space group P2_1/c with 18 atoms in the primitive cell, and ended within 0.03 Å of the higher symmetry of space group P4_2/mnm.", "Through its 6 O, Cr shares edges with 2 Ta, and corners with 8 Ta. Through its 6 O, Ta shares edges with 1 Cr and 1 Ta, and corners with 4 Cr and 4 Ta (Ta–O–Ta 132°).", "The formation energy is relative to antiferromagnetic bcc Cr, bcc Ta and O₂ molecules.", "No other structure of this formula was found to lie lower.", "The relaxed crystal is itself among the listed phases, one from the Materials Project, and the Materials Project or the COD lists a sample in that entry's space group, which needn't be the relaxed crystal's.", "Against the structure on which the magnetic orders were first compared, the lowest one's relaxation strains the crystal by up to 1.3% and shifts atoms by up to 0.04 Å.", "Without a U, the gap in r²SCAN of a compound with moments on an open d shell can be several times too narrow."]}, "run_times": {"relaxation_and_ground_state": ["r²SCAN single point, 2 runs (18 atoms): 16 s (128 k-points, light settings) and 24 s (48 k-points, spin-polarised) on 4 vCPUs.", "r²SCAN single point, 12 runs (spin-polarised): from 9 s (18 atoms, 128 k-points, light settings) to 50 s (36 atoms, 256 k-points) on 16 vCPUs (AMD EPYC), summing to 4.0 min.", "r²SCAN relaxation (18 atoms, 100 k-points, spin-polarised, 12 steps): 6 s on one H100 GPU.", "r²SCAN relaxation (18 atoms, 180 k-points, spin-polarised, 7 steps): 62 s on 4 vCPUs (Intel Xeon 6975P-C).", "r²SCAN relaxation, 10 runs (spin-polarised): from 39 s (36 atoms, 54 k-points, 5 steps) to 2.5 min (36 atoms, 108 k-points, 7 steps) on 16 vCPUs, summing to 13 min.", "r²SCAN single point with band energies, 3 runs (36 atoms, spin-polarised): from 20 s (32 k-points, bands at 15 k-points) to 60 s (108 k-points, bands at 43 k-points) on 16 vCPUs (AMD EPYC), summing to 2.3 min.", "r²SCAN+SOC single point with band energies (36 atoms, 32 k-points, bands at 15 k-points): 63 s on 16 vCPUs (AMD EPYC).", "Together these used 5.5 vCPU-hours and 6 s of an H100."]}}